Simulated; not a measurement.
{"formula": "Zr3Al3C5", "space_group": "P6_3/mmc", "property": "dilute substitutional solute", "of": {"solute": "Si"}, "method": {"name": "r²SCAN supercell, relaxed in a fixed cell and corrected for its strain", "program": "dft", "known_error": "In pure non-magnetic metals, plain r²SCAN missed 22 measured heats of solution by 0.13 eV on average and up to 0.5, 32 changes of volume by 0.6 Å³ and up to 3.8, with transition metals' the worst, and 18 bindings with a vacancy by 0.07 eV and up to 0.2, and all three heats at saturation were 0.3 to 0.7 eV too high; no compound was checked."}, "notes": ["One atom of Si took the place of one of Al or C or Zr in a supercell of 154 atoms that repeats every 8.9 Å, and the atoms were relaxed in the fixed cell. Each of seven unlike sites was calculated.", "An element's sites are numbered in the order in which the structure lists them."], "values": {"replaces": "Al", "site": ["Al", "2b", 0, 0, 0.25], "heat_of_solution_from_its_element_eV": -0.02, "chemical_potential_of_the_replaced_atom_for_that_heat_from_its_element_eV": -0.5, "heat_of_solution_at_saturation_eV": 0.47, "change_of_volume_Å3_per_solute_atom": -2.2}, "structure": {"cell": {"a": 3.348, "c": 27.638}, "sites": [["Zr", "2a", 0, 0, 0], ["Zr", "4f", "1/3", "2/3", 0.5955], ["Al", "2b", 0, 0, 0.25], ["Al", "4f", "1/3", "2/3", 0.1774], ["C", "2c", "1/3", "2/3", 0.25], ["C", "4e", 0, 0, 0.1525], ["C", "4f", "1/3", "2/3", 0.0502]], "relaxed_in": "r²SCAN", "starting_structure": "a calculated one from the Materials Project"}, "ground_state": {"method": "r²SCAN", "program": "dft", "energy_above_hull_meV_per_atom": 0, "magnetic_order": "none"}, "notes_on_the_results": {"notes": ["Its heat of solution on Al1 is −0.02 eV, counted from Si (space group Fd-3m). That is for the growth of the host that favours the solute most, with a chemical potential, counted from the element at 0 K, of −0.50 eV for Al, in equilibrium with elemental C and solid Zr₄Al₃C₆ from the Materials Project. The heat would be 0.16 eV on Al2, 1.78 eV on C2, 2.28 eV on C3, 2.41 eV on Zr2, 3.80 eV on Zr1 and 4.46 eV on C1, in the growth that favours each. So those differences needn't be site preferences. The Si prefers the site of Al1 to that of C2 by 2.28 eV where the host is grown poorest in Al, the site of Al1 to that of C2 by 1.49 eV where it is poorest in C, and the site of Al1 to that of C2 by 2.21 eV where it is poorest in Zr. At saturation the heat on Al1 is 0.47 eV, with chemical potentials, counted from the elements at 0 K, of −0.27 eV for Si and −0.28 eV for Al, in equilibrium with solid Zr₄Al₃C₆ from the Materials Project, solid SiC from the Materials Project and solid ZrSi from the Materials Project. The higher the heat at saturation, the less dissolves.", "With the Si on Al1, relaxing moves the nearest atoms: 3 C by 0.11 Å inwards. The Si ends 0.40 Å off the site, and as nearest neighbours has 4 C at 1.86 to 2.06 Å. By the cell's stress and the host's bulk modulus, each atom of Si would shrink the crystal by 2.2 Å³, or 18% of a mean atom's volume. This state has no moments, and no run started with one on the solute.", "On Al2 the Si would change the volume by −2.1 Å³, and has 4 C at 1.93 Å. On C2 it would change the volume by +14.2 Å³, and has 4 Al at 2.34 to 2.47 Å and 3 Zr at 2.61 Å. On C3 it would change the volume by +12.6 Å³, and has 6 Zr at 2.50 Å. On Zr2 it would change the volume by −1.7 Å³, ends 0.69 Å off the site, and has 3 C at 1.89 Å.", "No site between the atoms was calculated. Each cell was relaxed again after the Si had been pushed 0.3 Å off its place, so that no symmetry could hold it. That lowered the cell's energy by 0.25 eV for the lone Si on Al1, 0.25 eV for the lone Si on Zr1 and 0.40 eV for the lone Si on C1, and the results above are for those forms. A lower form may still have been missed. Zero-point motion and the entropy of vibrations are left out."]}, "run_times": {"this_property": ["Choice of a supercell, 2 runs: 1 to 2 s each on 16 vCPUs (AMD EPYC).", "r²SCAN single point (22 atoms, 1,029 k-points): 69 s on 16 vCPUs (AMD EPYC).", "r²SCAN single point, 30 runs: from 37 s (154 atoms, 9 k-points, spin-polarised) to 15 min (154 atoms, 147 k-points) on 16 vCPUs (AMD EPYC), summing to 2.5 h.", "r²SCAN relaxation in a fixed cell, 24 runs (154 atoms, 9 k-points): from 34 s (5 steps) to 3.0 min (10 steps) on 16 vCPUs (AMD EPYC), summing to 35 min.", "Together these used 50 vCPU-hours.", "Its runs, timed or not, include those on the perfect crystal, but not any shared ones behind its elements' energies and its competing phases."]}}